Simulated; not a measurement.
{"formula": "CaMg4In15", "space_group": "P4/mmm", "property": "electric field gradients and quadrupole couplings", "method": {"name": "r²SCAN", "program": "dft", "known_error": "In our tests on 74 crystals, 83 quadrupole couplings of various elements lay typically 10% from the measured ones, and within 25% four times in five, though small ones can be far off."}, "notes": ["The gradients are for atoms at rest. Vzz is the tensor's principal value of largest size. A coupling is the size of eQVzz/h, for the isotope's tabulated quadrupole moment Q (Stone, IAEA, INDC(NDS)-0833, 2021). A site's number counts its element's sites in the structure's order.", "Spin–orbit coupling is left out, which can move the gradients at and beside In. In our tests it moved some heavy elements' by next to nothing, and Bi's in Bi₂Se₃ by over half."], "caution": "Some of these results are doubtful; see the notes after them.", "values": {"sites": {"Ca": {"Vzz_1e21_V_per_m2": 0.47, "asymmetry": 0.0, "isotope": "43Ca", "quadrupole_coupling_size_MHz": 0.461, "highest_NQR_line_MHz": 0.099}, "Mg1": {"Vzz_1e21_V_per_m2": -0.04, "asymmetry": 0.0, "isotope": "25Mg", "quadrupole_coupling_size_MHz": 0.213, "highest_NQR_line_MHz": 0.064}, "Mg2": {"Vzz_1e21_V_per_m2": 0.01}, "In1": {"Vzz_1e21_V_per_m2": 7.76, "asymmetry": 0.0, "Vzz_axis": "along c", "isotope": "115In", "quadrupole_coupling_size_MHz": 145, "highest_NQR_line_MHz": 24.1}, "In2": {"Vzz_1e21_V_per_m2": 3.51, "asymmetry": 0.3, "Vzz_axis": "at right angles to c", "isotope": "115In", "quadrupole_coupling_size_MHz": 65.5, "highest_NQR_line_MHz": 10.8}, "In3": {"Vzz_1e21_V_per_m2": 2.41, "asymmetry": 0.0, "Vzz_axis": "along c", "isotope": "115In", "quadrupole_coupling_size_MHz": 45.0, "highest_NQR_line_MHz": 7.5}, "In4": {"Vzz_1e21_V_per_m2": 2.45, "asymmetry": 0.0, "Vzz_axis": "along c", "isotope": "115In", "quadrupole_coupling_size_MHz": 45.8, "highest_NQR_line_MHz": 7.63}, "In5": {"Vzz_1e21_V_per_m2": 5.08, "asymmetry": 0.34, "Vzz_axis": "at right angles to c", "isotope": "115In", "quadrupole_coupling_size_MHz": 94.9, "highest_NQR_line_MHz": 15.7}, "In6": {"Vzz_1e21_V_per_m2": 3.19, "asymmetry": 0.19, "Vzz_axis": "at right angles to c", "isotope": "115In", "quadrupole_coupling_size_MHz": 59.5, "highest_NQR_line_MHz": 9.89}}}, "structure": {"cell": {"a": 4.618, "c": 23.053}, "sites": [["Ca", "1a", 0, 0, 0], ["Mg", "2g", 0, 0, 0.2016], ["Mg", "2g", 0, 0, 0.4012], ["In", "1c", 0.5, 0.5, 0], ["In", "2e", 0, 0.5, 0.5], ["In", "2h", 0.5, 0.5, 0.2026], ["In", "2h", 0.5, 0.5, 0.4012], ["In", "4i", 0, 0.5, 0.1051], ["In", "4i", 0, 0.5, 0.3016]], "relaxed_in": "r²SCAN", "starting_structure": "a calculated one from the Alexandria database"}, "ground_state": {"method": "r²SCAN", "program": "dft", "energy_above_hull_meV_per_atom": 20, "magnetic_order": "none"}, "notes_on_the_results": {"notes": ["At In2, a coarser mesh of k-points changes the gradient by 6%.", "At In3, a coarser mesh of k-points changes the gradient by 6%.", "At In4, a coarser mesh of k-points changes the gradient by 14%.", "At In5, a coarser mesh of k-points changes the gradient by 9%.", "At In6, a coarser mesh of k-points changes the gradient by 11%.", "By Löwdin's projections, In1's p orbital along the axis of Vzz holds 0.55 electrons, and the two across it 0.70 each on average; In2's p orbital along the axis of Vzz holds 0.60 electrons, and the two across it 0.77 each on average; In5's p orbital along the axis of Vzz holds 0.59 electrons, and the two across it 0.75 each on average. These counts move charge from anions to cations, so they compare only between sites with like neighbours, and to about 0.03 electron. In our tests an imbalance of under 0.2 electron followed the gradient poorly.", "At Ca, Mg1 and Mg2, a coarser mesh of k-points may change the gradient by up to a quarter, or by 0.04 × 10²¹ V/m² where it is small.", "At Mg2 the asymmetry comes out as 0.00, and 25Mg's coupling and highest NQR line as 0.055 and 0.017 MHz. Only Vzz is given as a value, and it shows only that the gradient is near zero, since in a metal so small a one may be mostly the k-mesh's noise."]}, "run_times": {"this_property": ["r²SCAN single point with electric field gradients, 2 runs (20 atoms): 18 s (256 k-points) and 28 s (392 k-points) on 16 vCPUs (AMD EPYC).", "r²SCAN single point (20 atoms, 400 k-points): 42 s on 16 vCPUs (AMD EPYC).", "Together these used 23 vCPU-minutes."]}}